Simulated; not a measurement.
{"material": "amorphous SiO₂/largely crystalline HfO₂ with an oxide layer of 75% Ca and 25% Zr", "family": "dipole layers between amorphous silica and largely crystalline hafnia", "design": {"dopant": "Ca", "codopant": "Zr", "share": 25}, "added_cations_1e14_per_cm2": {"Ca": 5.44, "Zr": 1.81}, "method": "Learned potentials made this structure. NEP89 quenched the two films, and PET-MAD relaxed them, and then, with every mass set to 25 u, melted the middle of the stack at 5000 K, held it at 3200 K for 4.5 ps, cooled it to 1400 K in 9 ps and then to 100 K, and relaxed it. r²SCAN at 500 eV (PAW, Γ point, dipole correction) then relaxed it for up to 12 steps, towards 0.12 eV/Å. Atoms tagged 0 stayed where the potentials put them, and those tagged 2 moved as one body. The undoped stacks' and crystalline oxides' values were calculated beforehand in the DFT code, with the same PAW files. A threshold shift is the vacuum step of a blank, which is the same stack with a layer of HfO₂, less this stack's.", "check_against_measurements": "This method missed its check: for six elements, differences between mean shifts were 0.32 V off, where 0.25 was allowed and predicting no change gives 0.44. That supports a large change's direction, and not its size. The other quantities are unchecked. No measured shift was compared for Ca. No measured shift was compared for Zr.", "limits": "There is no silicon channel, gate metal or fixed charge, and the layer was put at the interface by hand. The potentials have no explicit long-range electrostatics. PET-MAD's energies favour large dipoles more than r²SCAN's do, so it probably exaggerates differences between layers. The slab's free faces can set its gap. The melt's height is fixed by an assumed volume for each oxide, which the added thickness mostly repeats.", "note": "This is one small glass. Its step scatters from glass to glass by 0.6 to 1.2 V, depending on the layer, so only the mean of many is a prediction. A state's shares are as the DFT code divides it among the atoms, and another division would give other shares.", "zero_of_the_shifts": "The blank only adds HfO₂ to HfO₂, which should shift nothing, yet its vacuum step lies 0.26 ± 0.05 V from that of the stack with no layer, for an unknown cause. So the zero of these shifts is unsure by about that much, and those from the blank were mostly more negative than the measured ones.", "threshold_shift_of_all_cells_V": {"mean": -0.646, "standard_error": 0.07, "cells": 127, "mean_from_the_stack_with_no_layer": -0.382}, "r2SCAN": {"vacuum_step_hafnia_less_silica_eV": -1.369, "slab_gap_eV": 3.921, "highest_filled_state_shares": {"O": 0.94, "Si": 0.05, "Hf": 0.0, "Ca": 0.01, "Zr": 0.0}, "lowest_empty_state_shares": {"O": 0.4, "Si": 0.0, "Hf": 0.6, "Ca": 0.0, "Zr": 0.0}, "threshold_shift_V": 0.224, "largest_force_left_eV_per_angstrom": 0.082, "dopants": {"Ca": {"effective_coordination_number": 4.95, "oxygen_bond_angstrom": 2.345, "share_of_its_oxygens_on_Si": 0.7, "share_of_its_oxygens_on_Hf": 0.52}, "Zr": {"effective_coordination_number": 4.42, "oxygen_bond_angstrom": 2.02, "share_of_its_oxygens_on_Si": 0.56, "share_of_its_oxygens_on_Hf": 0.44}}, "Si_O_Si_bridges": 38, "oxygens_on_one_Si": 19, "O_O_bonds": 0}, "structure_from_the_learned_potentials": {"cell_angstrom": [10.5, 10.5, 29.0], "elements": "O O O O O O O O O Si O O Si Si O Si Si Si O O O O O O O Si O O O O O Si O O O O O O O O O O Si Si Si O Si O O O Si O O O Si Si O O Si Si Si O Si O Si Si O O Si O Si Si O Hf O O Hf Hf Hf O O Hf Hf O O O O Hf O O O O Hf Hf Hf Hf Hf O O O O Hf Hf O O O Hf O Hf O O O Hf Hf O O Hf O O Hf O Hf O O O Hf Hf O O O O O O Hf O O O O O O O O O O O Ca O O O Ca Ca Ca Ca O O Ca Zr O O O O Zr", "tags": "011011101101010001010010001001110010000111001101111111010001000001001111211122121221111211221111112221122222122211212222221212211111221222121111111111111111111111", "positions_angstrom": [[2.528, 2.356, 8.036], [1.321, 9.914, 9.771], [8.989, 9.912, 11.041], [9.384, 2.866, 5.763], [3.312, 0.492, 10.937], [1.055, 5.488, 11.76], [8.799, 3.954, 13.164], [5.701, 1.542, 8.421], [5.269, 2.051, 11.235], [1.62, 8.317, 10.006], [9.777, 0.232, 6.032], [2.538, 8.047, 11.222], [1.121, 2.605, 8.809], [8.585, 10.077, 12.616], [4.651, 5.591, 5.493], [5.046, 5.304, 8.647], [5.757, 1.38, 6.808], [9.171, 8.836, 9.867], [10.267, 6.33, 7.848], [7.994, 1.082, 12.833], [6.161, 8.542, 8.15], [0.676, 4.146, 8.653], [3.608, 4.552, 13.438], [8.3, 8.687, 6.481], [2.06, 7.514, 8.633], [2.782, 2.344, 6.417], [4.97, 7.905, 13.342], [6.246, 7.569, 5.707], [6.214, 5.723, 7.615], [0.515, 2.844, 14.224], [10.475, 7.785, 10.272], [10.161, 6.165, 11.349], [2.756, 3.814, 5.729], [6.211, 10.37, 6.333], [7.422, 2.74, 10.397], [10.495, 1.789, 7.968], [9.468, 9.701, 8.487], [2.093, 6.323, 6.324], [4.251, 1.66, 6.195], [7.889, 7.822, 9.799], [1.316, 2.096, 10.314], [5.679, 8.786, 10.835], [6.706, 8.83, 6.653], [8.045, 3.649, 6.349], [5.765, 8.978, 12.441], [3.487, 1.723, 13.342], [3.29, 5.213, 6.311], [4.176, 3.442, 15.93], [1.021, 0.598, 12.294], [5.264, 6.557, 9.696], [4.243, 1.071, 12.105], [5.326, 3.957, 9.472], [9.266, 6.786, 12.464], [5.927, 3.231, 13.94], [1.117, 7.121, 7.362], [8.69, 1.557, 16.399], [1.428, 1.684, 5.768], [7.371, 4.934, 5.521], [9.78, 4.975, 8.614], [1.682, 0.55, 10.886], [6.162, 5.963, 6.01], [6.855, 2.518, 6.372], [9.676, 9.382, 6.916], [8.59, 4.231, 7.789], [10.389, 1.69, 6.336], [6.251, 7.883, 9.618], [3.717, 4.89, 7.842], [0.492, 8.458, 6.671], [4.719, 4.25, 14.561], [9.389, 5.336, 10.142], [5.951, 2.499, 9.763], [9.768, 3.799, 14.482], [3.524, 8.968, 23.507], [3.754, 3.887, 18.009], [5.102, 5.381, 17.81], [3.398, 5.324, 19.712], [1.774, 2.567, 23.077], [1.775, 7.816, 23.075], [10.494, 3.993, 18.303], [7.026, 6.527, 23.443], [10.283, 8.134, 16.095], [3.524, 5.152, 21.976], [5.275, 7.815, 23.075], [1.823, 0.085, 17.768], [5.242, 0.035, 17.849], [8.915, 5.262, 17.835], [6.984, 5.475, 19.885], [0.028, 10.402, 21.976], [2.765, 6.948, 15.043], [10.051, 0.683, 16.37], [0.022, 3.718, 23.5], [5.273, 9.282, 21.687], [3.508, 9.32, 17.939], [5.178, 1.342, 19.399], [5.283, 6.688, 19.244], [8.921, 1.056, 19.422], [0.132, 9.359, 17.695], [6.796, 8.337, 15.687], [0.025, 6.528, 23.443], [3.526, 1.278, 23.449], [1.775, 4.031, 21.685], [6.849, 9.342, 17.381], [4.817, 7.635, 15.399], [8.777, 9.286, 21.683], [1.777, 1.305, 21.495], [8.778, 6.557, 21.489], [8.774, 2.565, 23.07], [0.026, 8.969, 23.501], [1.783, 1.477, 19.32], [7.022, 3.716, 23.496], [5.271, 1.303, 21.489], [7.026, 1.276, 23.44], [8.684, 6.568, 19.35], [1.809, 6.748, 19.32], [5.274, 6.554, 21.492], [8.692, 9.911, 18.142], [5.273, 2.566, 23.07], [8.774, 4.034, 21.682], [8.78, 1.306, 21.487], [0.024, 5.151, 21.975], [1.777, 6.553, 21.492], [7.025, 10.4, 21.974], [0.132, 0.008, 19.771], [3.525, 3.719, 23.503], [1.897, 8.003, 17.569], [7.024, 5.151, 21.975], [3.525, 10.401, 21.98], [0.088, 5.302, 19.858], [7.168, 7.824, 18.836], [1.738, 2.969, 17.853], [3.927, 9.474, 15.834], [3.494, 0.076, 19.772], [1.778, 9.28, 21.683], [8.776, 7.818, 23.071], [5.552, 2.839, 18.176], [3.524, 6.526, 23.447], [0.025, 1.277, 23.447], [5.272, 4.032, 21.681], [3.521, 7.884, 19.51], [7.025, 8.967, 23.5], [7.015, 0.481, 19.871], [1.485, 5.468, 17.668], [10.374, 7.785, 19.082], [5.046, 7.943, 17.522], [7.331, 9.007, 12.86], [1.885, 3.308, 12.563], [9.612, 9.668, 13.742], [5.444, 5.633, 15.107], [10.269, 5.241, 15.135], [2.971, 6.574, 12.7], [0.791, 0.545, 14.408], [8.676, 7.681, 14.363], [6.953, 4.262, 17.062], [5.214, 10.465, 12.823], [10.476, 2.53, 19.669], [4.944, 1.121, 15.193], [1.11, 6.614, 16.012], [8.73, 2.99, 15.54], [7.294, 0.746, 16.212], [3.505, 2.573, 19.574], [8.676, 2.384, 17.885], [7.324, 2.839, 12.449]]}, "structure_after_r2SCAN": {"cell_angstrom": [10.5, 10.5, 29.0], "elements": "O O O O O O O O O Si O O Si Si O Si Si Si O O O O O O O Si O O O O O Si O O O O O O O O O O Si Si Si O Si O O O Si O O O Si Si O O Si Si Si O Si O Si Si O O Si O Si Si O Hf O O Hf Hf Hf O O Hf Hf O O O O Hf O O O O Hf Hf Hf Hf Hf O O O O Hf Hf O O O Hf O Hf O O O Hf Hf O O Hf O O Hf O Hf O O O Hf Hf O O O O O O Hf O O O O O O O O O O O Ca O O O Ca Ca Ca Ca O O Ca Zr O O O O Zr", "tags": "011011101101010001010010001001110010000111001101111111010001000001001111211122121221111211221111112221122222122211212222221212211111221222121111111111111111111111", "positions_angstrom": [[2.528, 2.356, 8.036], [1.339, 9.92, 9.642], [8.98, 9.907, 10.99], [9.384, 2.866, 5.763], [3.335, 0.505, 10.81], [1.098, 5.481, 11.626], [8.86, 3.888, 12.954], [5.701, 1.542, 8.421], [5.292, 2.021, 11.2], [1.603, 8.342, 9.972], [9.777, 0.232, 6.032], [2.502, 8.132, 11.21], [1.121, 2.605, 8.809], [8.568, 10.045, 12.558], [4.651, 5.591, 5.493], [5.046, 5.304, 8.647], [5.757, 1.38, 6.808], [9.158, 8.815, 9.842], [10.267, 6.33, 7.848], [7.973, 1.037, 12.773], [6.161, 8.542, 8.15], [0.676, 4.146, 8.653], [3.677, 4.439, 13.102], [8.3, 8.687, 6.481], [2.06, 7.514, 8.633], [2.782, 2.344, 6.417], [4.971, 7.806, 13.166], [6.246, 7.569, 5.707], [6.214, 5.723, 7.615], [0.499, 2.644, 14.042], [10.473, 7.784, 10.241], [10.187, 6.155, 11.293], [2.756, 3.814, 5.729], [6.211, 10.37, 6.333], [7.443, 2.7, 10.321], [10.495, 1.789, 7.968], [9.468, 9.701, 8.487], [2.093, 6.323, 6.324], [4.251, 1.66, 6.195], [7.885, 7.789, 9.792], [1.301, 2.074, 10.308], [5.656, 8.835, 10.747], [6.706, 8.83, 6.653], [8.045, 3.649, 6.349], [5.741, 8.956, 12.355], [3.439, 1.669, 13.246], [3.29, 5.213, 6.311], [3.992, 3.357, 15.638], [1.045, 0.423, 12.202], [5.256, 6.552, 9.704], [4.232, 1.045, 12.024], [5.331, 3.96, 9.477], [9.319, 6.751, 12.434], [5.925, 3.107, 13.852], [1.117, 7.121, 7.362], [8.531, 1.369, 16.118], [1.428, 1.684, 5.768], [7.371, 4.934, 5.521], [9.78, 4.975, 8.614], [1.704, 0.505, 10.802], [6.162, 5.963, 6.01], [6.855, 2.518, 6.372], [9.676, 9.382, 6.916], [8.59, 4.231, 7.789], [10.389, 1.69, 6.336], [6.252, 7.874, 9.599], [3.717, 4.89, 7.842], [0.492, 8.458, 6.671], [4.67, 4.122, 14.32], [9.364, 5.335, 10.125], [5.955, 2.494, 9.738], [9.753, 3.595, 14.29], [3.349, 8.712, 23.157], [3.542, 3.725, 17.702], [4.883, 5.24, 17.488], [3.231, 5.086, 19.42], [1.6, 2.311, 22.727], [1.6, 7.56, 22.724], [10.336, 3.799, 17.922], [6.852, 6.271, 23.093], [10.194, 7.918, 15.826], [3.349, 4.896, 21.626], [5.1, 7.559, 22.725], [1.672, -0.122, 17.423], [5.027, -0.077, 17.462], [8.753, 5.072, 17.485], [6.822, 5.217, 19.53], [-0.147, 10.147, 21.626], [2.734, 6.7, 14.776], [9.908, 0.519, 16.197], [-0.152, 3.462, 23.15], [5.099, 9.027, 21.337], [3.343, 9.121, 17.648], [4.996, 1.168, 19.055], [5.143, 6.489, 18.947], [8.752, 0.837, 19.076], [-0.016, 9.141, 17.411], [6.686, 8.193, 15.493], [-0.149, 6.272, 23.093], [3.351, 1.022, 23.099], [1.6, 3.776, 21.335], [6.681, 9.193, 17.165], [4.718, 7.454, 15.186], [8.602, 9.03, 21.333], [1.602, 1.049, 21.145], [8.603, 6.301, 21.139], [8.6, 2.309, 22.72], [-0.149, 8.714, 23.151], [1.602, 1.271, 18.967], [6.847, 3.46, 23.146], [5.097, 1.048, 21.139], [6.851, 1.02, 23.09], [8.53, 6.34, 19.016], [1.665, 6.525, 19.022], [5.1, 6.298, 21.142], [8.546, 9.652, 17.858], [5.098, 2.31, 22.72], [8.599, 3.779, 21.332], [8.606, 1.051, 21.137], [-0.151, 4.895, 21.625], [1.602, 6.298, 21.142], [6.85, 10.144, 21.624], [-0.024, -0.209, 19.435], [3.35, 3.463, 23.153], [1.763, 7.788, 17.29], [6.849, 4.896, 21.625], [3.35, 10.145, 21.63], [-0.084, 5.05, 19.509], [7.012, 7.61, 18.581], [1.572, 2.743, 17.49], [3.728, 9.246, 15.556], [3.337, -0.138, 19.438], [1.603, 9.024, 21.333], [8.601, 7.562, 22.721], [5.354, 2.678, 17.85], [3.35, 6.271, 23.097], [-0.15, 1.021, 23.097], [5.098, 3.777, 21.33], [3.366, 7.659, 19.227], [6.85, 8.712, 23.15], [6.826, 0.232, 19.483], [1.415, 5.244, 17.381], [10.228, 7.546, 18.784], [4.928, 7.809, 17.283], [7.305, 8.977, 12.76], [1.871, 3.251, 12.43], [9.585, 9.613, 13.676], [5.407, 5.489, 14.877], [10.258, 4.97, 15.032], [3.061, 6.481, 12.431], [0.856, 0.4, 14.324], [8.566, 7.633, 14.242], [6.757, 4.096, 16.772], [5.161, 10.417, 12.768], [10.297, 2.311, 19.275], [4.852, 0.976, 15.084], [1.059, 6.425, 15.735], [8.647, 2.768, 15.239], [7.153, 0.541, 15.923], [3.311, 2.362, 19.243], [8.41, 2.196, 17.59], [7.325, 2.787, 12.358]]}, "run_times": ["melt and quench of 2 cells with the learned potential PET-MAD, 64 runs (162 atoms): 1,955 to 5,903 s each on 4 vCPUs (AMD EPYC, Intel Xeon).", "r²SCAN relaxation, 127 runs (162 atoms): 81 to 926 s each on 16 vCPUs (AMD EPYC, Intel Xeon).", "HSE06 single point, 4 runs (162 atoms): 489 to 983 s each on 16 vCPUs (AMD EPYC, Intel Xeon)."]}